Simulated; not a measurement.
{"title": "A matched pair for the selective deposition of HfO₂: Hf(NMe₂)₄, with SiMe₂(NMe₂)₂ as the inhibitor, on W(110) and on Ta₂O₅", "precursor": "Hf(NMe₂)₄ [tetrakis(dimethylamido)hafnium]", "inhibitor": "SiMe₂(NMe₂)₂ [bis(dimethylamino)dimethylsilane]", "co-reactant": "H₂O [water]", "series": ["Selective deposition: Hf(NMe₂)₄ [tetrakis(dimethylamido)hafnium], after each inhibitor, on two surfaces. The first is bare W(110), and the second is amorphous Ta₂O₅ with 4.7 OH per nm²", "Selective deposition: Hf(NMe₂)₄ [tetrakis(dimethylamido)hafnium], after SiMe₂(NMe₂)₂ [bis(dimethylamino)dimethylsilane], on two surfaces. The first is bare W(110), and the second is each member in turn"], "method": "Plane-wave PAW DFT, on periodic slabs. Learned potentials quenched any glass and proposed the poses and paths, and r²SCAN+rVV10 refined the lowest, so it gives the structures, bond lengths and charges. The other functionals' energies are single points on those structures, with hybrids only where the slab has a gap. A lower pose or path may exist, and only a few sorts of first reaction were searched. On a layer those were up to three sorts at what is left of the surface, and one attack on the inhibitor.", "known_errors": "Such calculations failed our test of whether they predict a measured selectivity. A kinetic rule, which we fixed beforehand, turned their energies into a call of growth on one surface, on the other, or with no selectivity. It was right for 22 of 50 published cases (44%), where always saying “no selectivity” is right for 25. Of the 25 selective cases it got 6 and had 3 backwards, and it called 9 of the other 25 selective. Where all the functionals agreed it was right for 19 of 38. On 24 further cases it got 11, as does that same guess. This tests the slabs, the energies and that rule together, and says nothing of any one energy's accuracy. The simpler comparisons of rates that are given here weren't tested themselves, and neither they nor the methods' agreement should be read as a forecast of whether or where a film grows. Each surface is one small, ideal patch, which is taken to stay as it is. A rate is that of the most reactive site that was found, however scarce, so a face with few such sites can seem as reactive as one with many. Steps, grain boundaries, dirt, later reactions, the precursor's decomposition in the gas and the growth of nuclei are left out, so a ratio of first steps' rates isn't a film's selectivity. This method's transition states missed our check against measurements: r²SCAN+rVV10 put 18 of 19, mostly of small molecules on silicon and metals, lower against the gas than experiments do, and was off by 0.38 eV on average (76% of their mean size, or 3.7 decades in a rate at 250 °C), and rev-vdW-DF2 by 0.30 eV (59%). A second check judged r²SCAN+rVV10's mean errors by pass marks that we fixed beforehand. Its measurements are mostly of small molecules, and its desorptions mostly of weakly bound ones, near 200 K. The 55 free-energy barriers to desorption from metals were 22% off, mostly too high, which passes, but is no better than guessing one value for all (rev-vdW-DF2 was 30% off, mostly too low, and misses). Without Au and Ag r²SCAN+rVV10's error is 32%, which would miss. The 31 on bare oxides and graphite were 18% off, which passes (rev-vdW-DF2 was 29% off, and misses). The 20 prefactors of desorption were 1.5 decades off, mostly too high, which only just passes, but is no better than guessing one value for all. The 16 free-energy barriers to a first reaction on metals were 26% off, mostly too low, which misses (rev-vdW-DF2 was 26% off, mostly too low, and misses). The 14 free-energy barriers to a layer's decomposition on metals were 51% off, mostly too high, which misses, and is no better than guessing one value for all (rev-vdW-DF2 was 50% off, and misses). The worst was four times too high, in a perfect layer that left its fragments no free site, and 3 more layers gave no value. The 10 chances that a precursor reacts at a collision were 4.2 decades off, too high in 8, which misses, and is no better than guessing one value for all (rev-vdW-DF2 was 4.0 decades off, too high in 8, and misses). About half of those references are our estimates from the dose that saturates a face, whereas the calculation is for its best site. The 12 chances that H₂ or CH₄ reacts at a collision with a metal were 1.6 decades off, too high in 12, which passes (rev-vdW-DF2 was 1.0 decades off, too high in 10, and passes). The 43 full layers' densities were 27% off, which misses. On metals the outcome was right for 42 of 43 molecules that react on heating, and 18 of 27 that leave whole, which misses. Another 5 of its slowest cases hadn't ended. No rate was checked for a precursor of Mo, Ru or Hf, on a native oxide, or for any precursor on a layer. The Ta₂O₅ slab isn't in its lowest form. The values here count from the slab as it was prepared, unless they say otherwise.", "definitions": "Energies are electronic ones, in eV, with no zero-point term. A binding energy, a top and a reaction energy count from the surface and the molecule apart, and are negative where they lie lower. A reaction's top is its highest saddle, or what stands in for one, and its products may lie higher still. Its barrier is that top above the whole molecule's bound state, as it's given. No barrier was searched between that state and the gas or a path's start, so the desorption barrier is taken as the binding's size. A reaction's values are those of the site where its path was followed, and its product may lie lower at another. A table of the fastest reaction's rates takes each method's own fastest at each temperature. But on a layer each reaction's way in from the gas was followed too, and gives the top where it's the harder step. A layer's loss counts from the intact layer, with any co-reactant apart. It's that of one of the better-held molecules, so a weaker one may go sooner, and the last ones later. A method that has no value for it is given r²SCAN+rVV10's in the fates. Those and the uptakes are a freshly dosed layer's, before any co-reactant. A star marks what is bound to the surface, and ·H a molecule or ligand that has taken up a hydrogen.", "rates": {"about": "Rates are by transition-state theory, from each named method's energies on r²SCAN+rVV10's structures, with a value for each temperature. The spread is the range of the methods' logarithms. rev-vdW-DF2 and optB88-vdW are close kin, so their agreement shows little. Gases are ideal, with their translation, rigid rotation, symmetry number and spin. Calculated vibrations are r²SCAN+rVV10's harmonic ones, of the whole molecule and of the surface's light atoms that it engages. A small imaginary one counts as real, and any under 50 cm⁻¹ is raised to that. Estimated vibrations come from a rule of ours, which turns a gas's rigid motions into soft vibrations and is fitted to calculated ones, so their prefactors are only typical ones. On 919 calculated states, most of them outside that fit, it misses the free energy's thermal part by 12% on average (about 13-fold in a rate at 280 °C), and by far more with bulky ligands, so it's shifted to match a like calculated state where there is one. For a bulky precursor that is bonded or reacting on an insulator's layer, that shift instead comes from fits of ours to how tightly its structure is held, made on about 4,000 calculated states. With each face left out in turn, they miss those states' thermal part by 5% on average (about threefold in a rate at 250 °C). They're less sure in the most crowded states, and at a top that is no saddle. On a conductor's layer the same fits are used, and are less sure, since they were made on insulators. They're corrected there by half of their mean miss on the clean face, for that precursor or else for others. Every site is taken to cover 0.2 nm², to match the calculated one, to ignore its neighbours and to trap each molecule that strikes it while it's empty. Desorption follows from that by detailed balance. “At once” marks a constant over kT/h, about 10¹³ s⁻¹, where this theory fails and no spread is given. A reaction's rate is how fast an unreacted site is converted for good, if that were its only reaction. A product can fall back until its by-product leaves, or until a further step uses it up, which is assumed to take a second. Only the time that a site spends unreacted is counted, so a rate can exceed that step's. A reaction with no barrier, whose product lies below the bound molecule, is taken straight from the gas, with no wait as that molecule, so its rate is an upper limit. A layer's group that leaves as a molecule counts as lost only once it's in the gas. An H atom that splits off an arriving molecule on a metal is assumed not to return. The rate includes the wait for a molecule, so it can't exceed the collisions, and methods that all reach that limit may still differ on the barrier. Tunnelling, other conformers and a weakly bound molecule's free gliding are left out, so the spread isn't the whole error. These are single steps on an ideal face, and not rates of growth.", "celsius": [150, 250, 350], "pressures_Pa": {"precursor": 10, "inhibitor": 100, "co-reactant": 100}}, "surfaces": {"W(110)": {"is": "bare W(110)", "work_function_eV": {"r²SCAN+rVV10": 4.99}}, "Ta₂O₅": {"is": "amorphous Ta₂O₅ with 4.7 OH per nm²", "note": "This is one patch of 1.3 nm² of one glass, whose sites differ from each other and from other patches'.", "slab's_band_edges_from_the_vacuum_eV": {"r²SCAN+rVV10": {"highest_filled": -6.63, "lowest_empty": -2.87}, "HSE06-D3(BJ)": {"highest_filled": -7.41, "lowest_empty": -2.54}}}}, "precursor_on_the_clean_surfaces": {"W(110)": {"cell": "1.13 nm², 64 atoms before the gas, 3×3 k-points and 510 eV", "whole_molecule": {"held_by": "3 bonds between its Hf and the face's W and 3 bonds between its N and the face's W", "shortest_distances_Å": {"its Hf to the face's W": 2.97, "its N to the face's W": 2.3}, "its_most_stretched_bond": "Hf–N, by 7%", "bader_charge_of_the_bound_molecule_e": -0.37, "binding_energy_eV": {"r²SCAN+rVV10": -4.02, "rev-vdW-DF2": -3.41, "optB88-vdW": -3.36, "spread": "0.66 eV (16%)"}, "vibrations": "calculated", "desorption": {"log10_prefactor_per_second_at_250_C": 23.8, "log10_rate_constant_per_second": {"r²SCAN+rVV10": [-23.7, -14.6, -8.5], "rev-vdW-DF2": [-16.6, -8.8, -3.6], "optB88-vdW": [-15.9, -8.3, -3.2], "spread": [7.8, 6.3, 5.3]}}}, "fastest_reaction_by_r²SCAN+rVV10_at_250_C": {"equation": "Hf(NMe₂)₄ → C₈H₂₃HfN₄* + H*, by C–H scission", "sort": "scission of one of its C–H bonds", "lengths_at_its_top_Å": {"C–H, parting": 1.48}, "bader_charge_of_the_gas's_atoms_at_its_end_e": -1.24, "vibrations": "calculated", "log10_prefactor_per_second_at_250_C": 13.2}, "other_reactions": [{"equation": "Hf(NMe₂)₄ → Hf(NMe₂)₃* + NMe₂*", "doubts": ["Some of these results are doubtful; see the notes after them."], "notes_on_the_results": {"doubts": ["At 250 °C its product mostly falls back.", "One of its bonds parts where no saddle was located, so its saddle is that of another stage."]}}]}, "Ta₂O₅": {"whole_molecule": {"held_by": "1 bond between its N and the face's Ta, 1 bond between its Hf and the face's O and 1 hydrogen bond between its N and the face's H", "shortest_distances_Å": {"its N to the face's Ta": 2.14, "its Hf to the face's O": 2.17, "its N to the face's H": 1.75}, "its_most_stretched_bond": "Hf–N, by 15%", "bader_charge_of_the_bound_molecule_e": 0.25, "binding_energy_eV": {"r²SCAN+rVV10": -2.21, "rev-vdW-DF2": -1.83, "optB88-vdW": -2.18, "HSE06-D3(BJ)": -2.17, "ωB97M-V": -2.3, "spread": "0.47 eV (21%)"}, "vibrations": "calculated", "desorption": {"log10_prefactor_per_second_at_250_C": 22.9, "log10_rate_constant_per_second": {"r²SCAN+rVV10": [-1.7, 3.0, 6.2], "rev-vdW-DF2": [2.8, 6.7, 9.2], "optB88-vdW": [-1.3, 3.3, 6.5], "HSE06-D3(BJ)": [-1.3, 3.3, 6.5], "ωB97M-V": [-2.8, 2.1, 5.4], "spread": [5.6, 4.6, 3.8]}}}, "fastest_reaction_by_r²SCAN+rVV10_at_250_C": {"equation": "O–H* + Hf(NMe₂)₄ → O–Hf(NMe₂)₃* + HNMe₂", "doubts": ["Some of these results are doubtful; see the notes after them."], "sort": "exchange of its NMe₂ with the face's O–H", "vibrations": "calculated and estimated", "notes_on_the_results": {"doubts": ["No barrier was found on the path to its product, so its rate is an upper limit."]}}, "other_reactions": [{"equation": "Hf(NMe₂)₄ → HfC₈H₂₄N₄(H₂)*, with what it took from the face in brackets", "notes_on_the_results": {"doubts": ["No barrier was found."]}}, {"equation": "Hf(NMe₂)₄ → Hf(NMe₂)₃* + NMe₂*", "doubts": ["Some of these results are doubtful; see the notes after them."], "notes_on_the_results": {"doubts": ["At 250 °C its product mostly falls back.", "On its path the molecule comes near its periodic image, so the values include that contact.", "Its reaction energy is that of a lower form of the product, to which no way was calculated."]}}]}}, "inhibitor_on_the_clean_surfaces": {"W(110)": {"cell": "1.13 nm², 64 atoms before the gas, 3×3 k-points and 510 eV", "whole_molecule": {"held_by": "2 bonds between its N and the face's W", "shortest_distances_Å": {"its N to the face's W": 2.38}, "its_most_stretched_bond": "Si–N, by 5%", "binding_energy_eV": {"r²SCAN+rVV10": -1.95, "rev-vdW-DF2": -1.6, "optB88-vdW": -1.61, "spread": "0.35 eV (18%)"}, "vibrations": "calculated", "desorption": {"log10_prefactor_per_second_at_250_C": 20.9, "log10_rate_constant_per_second": {"r²SCAN+rVV10": [-1.4, 2.9, 5.7], "rev-vdW-DF2": [2.7, 6.2, 8.5], "optB88-vdW": [2.5, 6.1, 8.4], "spread": [4.1, 3.3, 2.8]}}}, "fastest_reaction_by_r²SCAN+rVV10_at_250_C": {"equation": "SiMe₂(NMe₂)₂ → C₆H₁₇N₂Si* + H*, by C–H scission", "sort": "scission of one of its C–H bonds", "lengths_at_its_top_Å": {"C–H, parting": 1.41}, "bader_charge_of_the_gas's_atoms_at_its_end_e": -0.96, "vibrations": "calculated and estimated", "log10_prefactor_per_second_at_250_C": 12.4}, "other_reactions": [{"equation": "SiMe₂(NMe₂)₂ → SiMe₂(NMe₂)* + NMe₂*", "doubts": ["Some of these results are doubtful; see the notes after them."], "notes_on_the_results": {"doubts": ["On its path the molecule comes near its periodic image, so the values include that contact.", "Its reaction energy is that of a lower form of the product, to which no way was calculated."]}}]}}, "inhibitor_layers": {"W(110)": {"form": "a layer of SiC₄H₁₂N and C₂H₆N from SiMe₂(NMe₂)₂, held by Si–W and N–W bonds (SiMe₂(NMe₂)₂ → SiC₄H₁₂N* + C₂H₆N*)", "molecules_in_the_cell": 2, "molecules_per_nm2": 1.3, "height_Å": 4.6, "bonds_to_the_face_of_its_largest_fragment": {"Si–W": {"for_each_molecule": 2.0, "mean_Å": 2.73}, "N–W": {"for_each_molecule": 1.0, "mean_Å": 2.28}}, "share_of_the_face_hidden_from_above": 0.83, "widest_opening_from_above_Å": 2.0, "widest_opening_with_one_missing_Å": 6.2, "loss_by_heat": {"equation": "C₄H₁₂NSi* → CH₃* + C₃H₉NSi*", "doubts": ["Only the scission of one of each molecule's Si–C bonds was searched. Its other bonds may part far sooner.", "Some of these results are doubtful; see the notes after them."], "reaction_energy_eV": {"r²SCAN+rVV10": 0.48, "rev-vdW-DF2": 0.46, "optB88-vdW": 0.49, "spread": "0.03 eV (6%)"}, "vibrations": "calculated and estimated", "log10_rate_of_crossing_its_top_per_molecule_per_second": {"r²SCAN+rVV10": [4.2, 5.9, 7.0], "rev-vdW-DF2": [4.4, 6.0, 7.1], "optB88-vdW": [4.0, 5.7, 6.9], "spread": [0.4, 0.3, 0.2]}, "notes_on_the_results": {"doubts": ["By r²SCAN+rVV10 at 250 °C its product mostly falls back, so its rate of crossing is an upper limit on its decomposing by this path.", "In C₄H₁₂NSi* → CH₃* + C₃H₉NSi* nothing was followed to the gas. Its products lie where the path ended, which may be far above their lowest places. So the molecule may decompose nearly as fast as it crosses that top."]}}, "loss_by_H₂O": {"equation": "C₄H₁₂NSi* + H₂O → C₄H₁₃NOSi + H*", "doubts": ["Some of these results are doubtful; see the notes after them."], "reaction_energy_with_the_by_product_in_the_gas_eV": {"r²SCAN+rVV10": 0.48, "rev-vdW-DF2": 0.45, "optB88-vdW": 0.45, "spread": "0.03 eV (6%)"}, "vibrations": "calculated", "log10_rate_per_molecule_per_second": {"r²SCAN+rVV10": [-5.7, -0.9, 2.3], "rev-vdW-DF2": [-2.1, 1.9, 2.4], "optB88-vdW": [-2.4, 1.7, 2.1], "spread": [3.6, 2.8, 0.3]}, "notes_on_the_results": {"doubts": ["Its path passes through a minimum at -1.71 eV in r²SCAN+rVV10, and its rate includes the wait there, with another state's vibrations standing in for that minimum's.", "The layer is crowded, in that its weakest molecule gains 0.4 eV less than a lone one in r²SCAN+rVV10. Any one molecule's loss can relieve that, so a fast loss may only thin the layer."]}}}}, "precursor_on_a_full_layer": {"W(110)": {"note": "These take the layer as given, though r²SCAN+rVV10 doesn't show it to stay at 150 or 250 or 350 °C.", "cell": "1.48 nm², with 138 atoms in the slab and its layer, 2×2 k-points and a cutoff of 510 eV", "whole_molecule": {"held_by": "no bond or hydrogen bond, going by distances", "shortest_distances_Å": {"its C to an inhibitor's H": 2.64}, "height_of_its_Hf_above_the_undisturbed_layer's_highest_heavy_atom_Å": 3.3, "bader_charge_of_the_bound_molecule_e": 0.0, "binding_energy_eV": {"r²SCAN+rVV10": -0.78, "rev-vdW-DF2": -0.64, "optB88-vdW": -0.93, "spread": "0.29 eV (37%)"}, "vibrations": "estimated", "desorption": {"log10_prefactor_per_second_at_250_C": 19.1, "log10_rate_constant_per_second": {"r²SCAN+rVV10": [11.2, 12.7, "at once"], "rev-vdW-DF2": [12.8, "at once", "at once"], "optB88-vdW": [9.4, 11.3, 12.5], "spread": [3.4, null, null]}}}, "fastest_reaction_by_r²SCAN+rVV10_at_250_C": {"equation": "Hf(NMe₂)₄ → C₈H₂₃HfN₄* + H*, by C–H scission", "doubts": ["Some of these results are doubtful; see the notes after them."], "sort": "scission of one of its C–H bonds", "lengths_at_its_top_Å": {"C–H, parting": 1.58}, "reaction_energy_eV": {"r²SCAN+rVV10": 0.21, "rev-vdW-DF2": 0.55, "optB88-vdW": 0.35, "spread": "0.34 eV (162%)"}, "vibrations": "estimated", "log10_prefactor_per_second_at_250_C": 10.9, "notes_on_the_results": {"doubts": ["By r²SCAN+rVV10 at 250 °C its H could return within a second, so its rate holds only if that H is carried off.", "Its saddle wasn't followed down to the reactants and the products.", "The search moved inhibitors by up to 2.2 Å across the face, and the energies include that. No barrier to those moves was calculated, so the layer may block more than this shows."]}}, "other_reactions": [{"equation": "Hf(NMe₂)₄ → Hf(NMe₂)₃* + NMe₂*", "doubts": ["Some of these results are doubtful; see the notes after them."], "r²SCAN+rVV10": {"reaction_energy_eV": 0.93}, "notes_on_the_results": {"doubts": ["At 250 °C its product mostly falls back.", "Its saddle wasn't followed down to the reactants and the products.", "The search moved inhibitors by up to 2.6 Å across the face, and the energies include that. No barrier to those moves was calculated, so the layer may block more than this shows."]}}]}}, "precursor_on_a_layer_with_one_molecule_missing": {"W(110)": {"note": "These take the layer as given, though r²SCAN+rVV10 doesn't show it to stay at 150 or 250 or 350 °C.", "cell": "1.48 nm², with 111 atoms in the slab and its layer, 2×2 k-points and a cutoff of 510 eV", "not_searched": ["No further reaction was searched, since in the learned potential the precursor reacts freely with the face itself."], "whole_molecule": {"held_by": "bonding of its N to the face's W and bonding of its Hf to the face's W", "shortest_distances_Å": {"its Hf to the face's W": 3.2, "its N to the face's W": 2.24}, "height_of_its_Hf_above_the_undisturbed_layer's_highest_heavy_atom_Å": -0.7, "bader_charge_of_the_bound_molecule_e": -0.26, "binding_energy_eV": {"rev-vdW-DF2": -1.96, "optB88-vdW": -2.12}, "vibrations": "estimated", "desorption": {"log10_prefactor_per_second_at_250_C": 24.5, "log10_rate_constant_per_second": {"r²SCAN+rVV10": [-4.1, 1.4, 5.1], "rev-vdW-DF2": [1.6, 6.0, 9.0], "optB88-vdW": [-0.3, 4.5, 7.7], "spread": [5.7, 4.6, 3.9]}}}, "fastest_reaction_by_r²SCAN+rVV10_at_250_C": {"equation": "Hf(NMe₂)₄ → C₈H₂₃HfN₄* + H*, by C–H scission", "sort": "scission of one of its C–H bonds", "lengths_at_its_top_Å": {"C–H, parting": 1.48}, "reaction_energy_eV": {"r²SCAN+rVV10": -2.94, "rev-vdW-DF2": -2.41, "optB88-vdW": -2.52, "spread": "0.53 eV (18%)"}, "vibrations": "estimated", "log10_prefactor_per_second_at_250_C": 13.1}}, "Ta₂O₅": {"note": "These take the layer as given, though r²SCAN+rVV10 doesn't show it to stay at 250 or 350 °C.", "not_searched": ["The clean face's reaction Hf(NMe₂)₄ → Hf(NMe₂)₃* + NMe₂* wasn't searched here."], "whole_molecule": {"held_by": "hydrogen bonding of its N to the face's H", "shortest_distances_Å": {"its N to the face's H": 1.56}, "height_of_its_Hf_above_the_undisturbed_layer's_highest_heavy_atom_Å": -0.9, "bader_charge_of_the_bound_molecule_e": 0.13, "binding_energy_eV": {"r²SCAN+rVV10": -0.95, "rev-vdW-DF2": -0.64, "optB88-vdW": -1.12, "HSE06-D3(BJ)": -0.96, "ωB97M-V": -1.03, "spread": "0.48 eV (51%)"}, "vibrations": "estimated", "desorption": {"log10_prefactor_per_second_at_250_C": 19.1, "log10_rate_constant_per_second": {"r²SCAN+rVV10": [9.1, 11.0, 12.3], "rev-vdW-DF2": [12.8, "at once", "at once"], "optB88-vdW": [7.1, 9.4, 11.0], "HSE06-D3(BJ)": [9.0, 11.0, 12.2], "ωB97M-V": [8.1, 10.2, 11.6], "spread": [5.7, null, null]}}}, "other_reactions": [{"doubts": ["Its top is a structure with a sum of its reacting bonds' lengths held where, in DFT's own scan along that, the force on its spring changed sign.", "Some of these results are doubtful; see the notes after them."], "notes_on_the_results": {"doubts": ["Its top is a constrained structure, and no saddle.", "Other bonds changed too, or an inhibitor was pushed up, and the energies include that."]}}]}}, "run_times": {"about": "Measured hours of all the calculations that this pair draws on, most of which other records share. A card is a GPU.", "programs": ["dft", "dft", "PET-MAD-S 1.6.0", "simple-dftd3 1.7"], "r²SCAN+rVV10": {"core_hours": 1701.72}, "rev-vdW-DF2": {"core_hours": 144.27}, "optB88-vdW": {"core_hours": 151.26}, "HSE06-D3(BJ)": {"core_hours": 126.03, "card_hours": 0.23}, "ωB97M-V": {"core_hours": 242.86, "card_hours": 0.51}, "searches, and other runs": {"core_hours": 870.73, "card_hours": 0.34}}}